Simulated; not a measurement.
{"material": "amorphous Si₉₅Ti₅ oxide", "family": "silicate glasses and oxynitrides", "design": {"base": "Si", "second": "Ti", "second_percent": 5, "third": null, "third_percent": 0, "fourth": null, "fourth_percent": 0, "nitrogen": 0}, "nominal_atomic_percent": {"O": 66.67, "Si": 31.67, "Ti": 1.67}, "method": "One cell of this glass, which learned potentials quenched from the melt and DFT then relaxed. One cell's values scatter about the glass's. Springs kept the hot anions from pairing. So fast a quench leaves more disorder than a real glass has, and the composition may really crystallise or unmix. VASP then calculated the cells in r²SCAN+rVV10 at one k-point, without spin. A cell counts as relaxed if no force is over 0.15 eV/Å. A learned potential proposes how the ions follow a strain or a field, and directions in which it slides are pinned. That can leave one cell's modulus a fifth too high. The moduli are Voigt's averages, an upper bound. Neighbours are counted within 1.32 times the cation's usual distance to its three nearest anions, and their means are over the cations. The mean bond length averages each kind of bond's median. The formation energy is from the elements' crystals and molecules, whose runs had their own cutoff and k-meshes, with no correction. The electrons' responses are plain r²SCAN's. The spectrum is of independent electrons on a finer mesh, with the empty bands raised by HSE06's shift. Tauc's line is fitted where α is 30,000 to 100,000 per cm, and no gap is given where it ends well below the cells' lowest transitions. The index is at 633 nm, from ε∞ in a finite field, with that spectrum's dispersion.", "check_against_measurements": {"summary": "Against measurements on dense films and bulk glasses of oxides and oxynitrides, this method's mean error, and its root-mean-square error in a change, were: density 1% low and 5% (45 cases); Young's modulus 18% low and 21% (29 cases); index 1% high and 3% (34 cases); dielectric constant κ 3% low and 37% (76 cases); Tauc gap 13% low and 23% (31 cases, and 1 with no value). Over amorphous materials of all sorts, they were 1% high and 2% for 50 bond lengths, and 1% high and 13% for 53 coordination numbers. No formation energy or thermal conductivity was compared.", "properties": {"density": {"bar": "met", "least_change_taken_as_resolved": "12%"}, "Young's modulus": {"bar": "missed, with an error in a change of 21% (23% among films), against a bar of 11% and 64% for predicting no change", "least_change_taken_as_resolved": "26%"}, "refractive index": {"bar": "missed, with an error in a change of 4.1% among films, against a bar of 3.5% and 19% for predicting no change", "least_change_taken_as_resolved": "7%"}, "dielectric constant κ": {"bar": "missed, with an error in a change of 37% (45% among films), against a bar of 15% and 90% for predicting no change", "least_change_taken_as_resolved": "57%"}, "Tauc gap": {"bar": "missed, with an error in a change of 23%, against a bar of 9% and 39% for predicting no change", "least_change_taken_as_resolved": "26%"}, "mean bond length": {"bar": "missed, with an error in a change of 2.7% among films, against a bar of 2% and 22% for predicting no change", "least_change_taken_as_resolved": "4%"}, "mean coordination number": {"bar": "missed, with an error in a change of 13% (15% among films), against a bar of 10% and 69% for predicting no change", "least_change_taken_as_resolved": "17%"}}}, "atoms_in_the_cell": {"O": 66, "Si": 32, "Ti": 1}, "density_g_per_cm3": 2.273, "youngs_modulus_gpa": 73.527, "mean_coordination": 4.0, "mean_bond_length_angstrom": 1.626, "formation_energy_ev_per_atom": -2.996, "static_dielectric_constant": 3.958, "refractive_index": 1.485, "bulk_modulus_gpa": 46.499, "shear_modulus_gpa": 29.733, "electronic_dielectric_constant": 2.181, "hse06_gap_between_levels_at_gamma_ev": 5.99, "failures": [], "structure_from_the_learned_potential": {"cubic_cell_side_angstrom": 11.363, "positions_angstrom": {"O": [[2.844, 9.451, 6.276], [7.182, 10.167, 0.844], [1.645, 1.975, 0.584], [0.091, 2.202, 5.913], [1.361, 6.051, 3.414], [2.05, 5.427, 8.486], [9.684, 1.556, 3.829], [11.115, 4.523, 7.085], [6.075, 0.567, 6.118], [11.18, 10.929, 4.373], [1.883, 3.034, 7.648], [3.678, 5.128, 3.571], [10.426, 2.255, 11.247], [9.188, 4.096, 4.548], [4.319, 10.881, 4.365], [5.542, 0.828, 2.498], [10.22, 6.561, 3.712], [7.22, 2.496, 3.75], [2.762, 7.758, 8.095], [8.388, 6.167, 1.622], [5.898, 3.714, 10.45], [5.81, 5.91, 2.269], [1.769, 4.33, 5.346], [9.532, 6.224, 8.58], [8.528, 3.788, 0.727], [8.271, 2.071, 6.083], [7.659, 6.207, 4.139], [10.069, 8.265, 10.913], [4.958, 7.929, 6.505], [2.561, 10.65, 8.782], [2.929, 0.236, 2.23], [10.674, 4.765, 2.021], [0.218, 7.126, 1.359], [5.709, 8.392, 8.963], [9.471, 6.267, 6.07], [0.961, 11.14, 6.879], [7.228, 9.315, 6.925], [8.239, 1.232, 1.002], [7.117, 6.761, 7.495], [6.949, 8.194, 2.515], [4.686, 2.092, 4.635], [9.562, 10.719, 6.554], [7.37, 6.706, 10.098], [5.65, 8.1, 0.209], [0.301, 7.078, 7.502], [3.977, 4.83, 0.769], [8.069, 2.31, 9.982], [9.495, 10.766, 11.079], [5.207, 3.374, 2.396], [7.65, 4.504, 8.639], [8.979, 9.442, 8.837], [0.112, 9.954, 9.486], [9.3, 10.7, 2.401], [6.341, 2.43, 8.015], [0.797, 1.102, 9.637], [2.818, 6.797, 5.527], [4.811, 6.102, 10.029], [3.509, 3.738, 9.727], [3.486, 0.591, 6.618], [0.947, 7.132, 10.118], [7.754, 0.292, 8.043], [10.168, 5.691, 11.072], [0.245, 0.476, 2.045], [0.917, 3.676, 10.056], [4.824, 9.733, 2.015], [1.751, 10.782, 0.033]], "Si": [[1.667, 0.495, 1.268], [4.543, 4.604, 10.618], [9.419, 5.08, 1.01], [2.428, 5.568, 4.517], [11.343, 6.134, 2.632], [0.583, 2.27, 10.746], [8.613, 2.572, 4.551], [3.339, 7.94, 6.573], [2.505, 10.773, 7.15], [8.831, 2.368, 0.031], [10.005, 9.619, 10.065], [4.605, 0.684, 5.465], [9.138, 5.735, 4.601], [6.255, 8.128, 7.443], [7.115, 1.385, 7.043], [5.863, 7.335, 10.184], [8.396, 10.251, 7.564], [6.935, 3.236, 9.298], [0.873, 3.51, 6.448], [1.343, 10.946, 9.82], [4.377, 11.086, 2.755], [10.426, 0.254, 3.124], [8.535, 11.007, 1.001], [2.102, 3.923, 8.979], [7.206, 6.606, 2.637], [7.937, 6.07, 8.713], [11.072, 7.041, 11.171], [10.473, 5.995, 7.288], [5.694, 2.206, 3.343], [6.156, 9.055, 1.401], [4.609, 4.846, 2.273], [1.491, 6.911, 8.602]], "Ti": [[10.962, 0.389, 5.96]]}}, "structure_relaxed_by_dft": {"cubic_cell_side_angstrom": 11.353, "positions_angstrom": {"O": [[2.841, 9.453, 6.271], [7.181, 10.158, 0.838], [1.64, 1.992, 0.575], [0.092, 2.203, 5.887], [1.347, 6.041, 3.417], [2.064, 5.426, 8.464], [9.687, 1.514, 3.878], [11.106, 4.51, 7.092], [6.072, 0.569, 6.114], [11.198, 10.883, 4.366], [1.887, 3.025, 7.639], [3.669, 5.121, 3.568], [10.41, 2.271, 11.241], [9.19, 4.08, 4.543], [4.318, 10.883, 4.358], [5.535, 0.839, 2.486], [10.197, 6.55, 3.703], [7.235, 2.466, 3.755], [2.765, 7.764, 8.091], [8.371, 6.175, 1.617], [5.895, 3.711, 10.45], [5.791, 5.936, 2.26], [1.766, 4.326, 5.343], [9.534, 6.224, 8.578], [8.496, 3.787, 0.731], [8.268, 2.076, 6.105], [7.641, 6.184, 4.137], [10.05, 8.25, 10.899], [4.954, 7.919, 6.494], [2.562, 10.658, 8.774], [2.924, 0.255, 2.228], [10.651, 4.753, 2.018], [0.209, 7.11, 1.351], [5.714, 8.385, 8.951], [9.464, 6.252, 6.066], [0.948, 11.139, 6.873], [7.227, 9.298, 6.904], [8.248, 1.228, 1.022], [7.112, 6.743, 7.491], [6.947, 8.205, 2.53], [4.69, 2.104, 4.626], [9.543, 10.722, 6.527], [7.368, 6.697, 10.094], [5.656, 8.089, 0.214], [0.307, 7.073, 7.482], [3.968, 4.82, 0.773], [8.056, 2.292, 9.981], [9.494, 10.758, 11.061], [5.248, 3.399, 2.4], [7.659, 4.49, 8.642], [8.98, 9.427, 8.814], [0.119, 9.932, 9.473], [9.305, 10.669, 2.399], [6.325, 2.427, 8.017], [0.777, 1.106, 9.625], [2.808, 6.796, 5.522], [4.805, 6.094, 10.019], [3.503, 3.728, 9.726], [3.476, 0.605, 6.607], [0.939, 7.113, 10.101], [7.74, 0.28, 8.048], [10.147, 5.67, 11.055], [0.244, 0.499, 2.048], [0.905, 3.688, 10.031], [4.818, 9.731, 2.01], [1.737, 10.786, 0.033]], "Si": [[1.663, 0.513, 1.265], [4.537, 4.598, 10.613], [9.393, 5.077, 1.009], [2.422, 5.564, 4.514], [11.325, 6.124, 2.627], [0.572, 2.283, 10.729], [8.617, 2.556, 4.57], [3.335, 7.938, 6.564], [2.495, 10.777, 7.141], [8.816, 2.367, 0.041], [9.998, 9.604, 10.049], [4.603, 0.696, 5.459], [9.124, 5.72, 4.597], [6.254, 8.115, 7.429], [7.107, 1.38, 7.052], [5.859, 7.327, 10.177], [8.39, 10.237, 7.546], [6.929, 3.227, 9.298], [0.872, 3.502, 6.444], [1.335, 10.943, 9.808], [4.37, 11.085, 2.747], [10.43, 0.229, 3.13], [8.539, 10.991, 1.0], [2.103, 3.923, 8.964], [7.194, 6.613, 2.64], [7.939, 6.059, 8.711], [11.052, 7.022, 11.151], [10.468, 5.986, 7.283], [5.706, 2.211, 3.337], [6.152, 9.052, 1.403], [4.608, 4.854, 2.274], [1.496, 6.907, 8.587]], "Ti": [[10.947, 0.39, 5.93]]}}, "run_times": ["melt and quench on the learned potential PET-MAD-S 1.6 (with VASP's single points, to correct its pressure), 6 runs (99 atoms): 4,328 to 8,093 s each on 4 vCPUs (AMD EPYC).", "r²SCAN+rVV10 relaxation in VASP, 6 runs (99 atoms): 255 to 538 s each on 16 vCPUs (AMD EPYC, Intel Xeon).", "r²SCAN response to a field in VASP, 4 runs (99 atoms): 989 to 1,604 s each on 16 vCPUs (AMD EPYC).", "r²SCAN+rVV10 force constants in VASP, 4 runs (99 atoms): 414 to 915 s each on 16 vCPUs (AMD EPYC, Intel Xeon).", "r²SCAN+rVV10 elastic constants in VASP, 6 runs (99 atoms): 635 to 1,643 s each on 16 vCPUs (AMD EPYC, Intel Xeon).", "HSE06 levels in VASP, 4 runs (99 atoms): 116 to 182 s each on 16 vCPUs (AMD EPYC, Intel Xeon).", "r²SCAN optical spectrum in VASP, 4 runs (99 atoms): 381 to 632 s each on 16 vCPUs (AMD EPYC, Intel Xeon).", "r²SCAN response to a field in VASP (again, by damped steps, as the Born charges had missed their sum rule), 3 runs (99 atoms): 912 to 2,859 s each on 16 vCPUs (AMD EPYC, Intel Xeon)."]}